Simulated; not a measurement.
{"formula": "MgHgTe2", "space_group": "Pmn2_1", "property": "band gap", "method": {"name": "HSE06, without phonons or spin–orbit coupling, but for the values that name the coupling", "program": "dft", "known_error": "In our tests on 150 semiconductors to which it gave 1 to 4 eV, HSE06 missed the measured gap by 0.3 eV on average, and was up to about 1 eV too narrow in ionic ones."}, "notes": ["The change that spin–orbit coupling makes to the gap is from HSE06 made self-consistent with it.", "In our tests on 16 gaps under 4 eV, HSE06 with the coupling was 0.2 eV narrower than measured on average, and it can be 1 eV narrower in an ionic crystal.", "Coordinates of k are in the reciprocal axes of the conventional cell."], "values": {"band_gap_eV": 1.35, "gap_type": "indirect, but nearly direct", "valence_top_at": "zone-boundary point k = (0, 0.5, 0)", "conduction_bottom_at": "Γ", "least_direct_gap_eV": 1.37, "least_direct_gap_at": "Γ", "band_gap_with_spin_orbit_eV": 1.13, "gap_type_with_spin_orbit": "direct, or nearly so", "least_direct_gap_with_spin_orbit_eV": 1.13}, "structure": {"cell": {"a": 4.598, "b": 9.135, "c": 6.483}, "sites": [["Mg", "2a", 0, 0.1231, 0], ["Hg", "2a", 0, 0.6255, 0.0043], ["Te", "2a", 0, 0.3714, 0.2505], ["Te", "2a", 0, 0.8793, 0.2586]], "relaxed_in": "r²SCAN+rVV10", "starting_structure": "a calculated one from the Alexandria database"}, "ground_state": {"method": "r²SCAN+rVV10", "program": "dft", "energy_above_hull_meV_per_atom": 12, "band_gap_eV": 0.98, "band_gap_with_spin_orbit_eV": 0.8, "magnetic_order": "none"}, "run_times": {"this_property": ["HSE06 single point with band energies, 2 runs (8 atoms): 16 s (18 k-points, bands at 1 k-point) and 44 s (72 k-points, bands at 3 k-points) on 16 vCPUs (AMD EPYC).", "HSE06+SOC single point with band energies (8 atoms, 18 k-points, bands at 1 k-point): 2.3 min on 16 vCPUs (AMD EPYC).", "Together these used 53 vCPU-minutes."]}}